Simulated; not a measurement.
{"formula": "Mn3Ti3Sb2O16", "space_group": "P1", "property": "Bader charges", "method": {"name": "r²SCAN+U (U = 1.7 eV on Mn and 1.4 eV on Ti), with Bader's analysis of the density", "program": "our DFT code", "known_error": "In our tests on over 100 crystals, our DFT code's and VASP's mean charges of an element differed by 0.01 e in the median, and by about 0.3 e at most, in perchlorates, where our DFT code's match a calculation with all the electrons."}, "notes": ["Sites are numbered by element in the order of the structure's list, and are given only where an element's atoms differ by 0.05 e or more.", "A Bader charge is not an oxidation state: in a salt it's usually smaller, and in an alloy it also counts how the atoms share the space.", "Our own script averages the atoms' charges, and gives any maximum of the density on a bond between two like atoms of a non-metal or metalloid to those atoms.", "The values leave out spin–orbit coupling.", "The remaining notes are on the crystal's structure and ground state.", "In our tests on oxides, the gap in r²SCAN with a U missed measured ones by 0.5 eV on average, and was about as often too wide as too narrow.", "r²SCAN+U can choose the wrong magnetic order, or give one to a crystal that really has none."], "values": {"mean_charges_e": {"Mn": 1.9, "Ti": 2.38, "Sb": 3.07, "O": -1.19}, "charges_of_unlike_sites_e": {"Mn1": 1.85, "Mn2": 1.84, "Mn3": 2.0, "O1": -1.23, "O2": -1.22, "O3": -1.19, "O4": -1.15, "O5": -1.1, "O6": -1.13, "O7": -1.24, "O8": -1.26, "O9": -1.1, "O10": -1.21, "O11": -1.13, "O12": -1.18, "O13": -1.2, "O14": -1.19, "O15": -1.26, "O16": -1.16}, "mean_basin_volumes_Å3": {"Mn": 7.6, "Ti": 6.9, "Sb": 9.1, "O": 13.7}}, "structure": {"cell": {"a": 5.854, "b": 5.935, "c": 9.24, "alpha": 90.74, "beta": 90.37, "gamma": 119.03}, "sites": [["Mn", "1a", 0, 0, 0], ["Mn", "1a", 0.1642, 0.3296, 0.4961], ["Mn", "1a", 0.5014, 0.5122, 0.0025], ["Ti", "1a", 0.1729, 0.8293, 0.5043], ["Ti", "1a", 0.5116, 0.0179, 0.0018], ["Ti", "1a", 0.6717, 0.3353, 0.5036], ["Sb", "1a", 0.0106, 0.5103, 0.7814], ["Sb", "1a", 0.6627, 0.8143, 0.2781], ["O", "1a", 0.1716, 0.8349, 0.896], ["O", "1a", 0.1829, 0.3567, 0.889], ["O", "1a", 0.2949, 0.6711, 0.6369], ["O", "1a", 0.332, 0.1684, 0.5928], ["O", "1a", 0.3363, 0.1805, 0.0938], ["O", "1a", 0.3727, 0.6849, 0.1254], ["O", "1a", 0.504, 0.4984, 0.3932], ["O", "1a", 0.5067, 0.9856, 0.3958], ["O", "1a", 0.6667, 0.8259, 0.9016], ["O", "1a", 0.6794, 0.3415, 0.8955], ["O", "1a", 0.7853, 0.6513, 0.1316], ["O", "1a", 0.8036, 0.1093, 0.1344], ["O", "1a", 0.85, 0.6416, 0.6311], ["O", "1a", 0.8591, 0.2198, 0.6332], ["O", "1a", 0.9851, 0.9649, 0.3896], ["O", "1a", 0.9992, 0.4918, 0.398]], "relaxed_in": "r²SCAN+U (U = 1.7 eV on Mn and 1.4 eV on Ti)", "starting_structure": "a calculated one from the Alexandria database"}, "ground_state": {"method": "r²SCAN+U", "program": "our DFT code", "energy_above_hull_meV_per_atom": 111, "magnetic_order": "ferromagnetic"}, "run_times": {"this_property": ["Our DFT code, r²SCAN+U single point with Bader charges (24 atoms, 168 k-points, spin-polarised): 2.2 min on 16 vCPUs (AMD EPYC)."]}}